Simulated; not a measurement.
{"series": "Ions by the loss of O from Fe(O)X, in the gas", "what_changes": "the ligand X", "about": "These values are gathered from the members' own records, and the series may have further members that aren't given here. A pair of members is compared in the methods that have both. The methods disagree on it if two put it in opposite orders, each by more than any stated margin, and it's otherwise too close to tell if one is within that margin. Signs are counted likewise. A percentage is null where the mean size is within the margin. Agreement between methods doesn't show that they're right.", "quantities": [{"quantity": "the threshold at 0 K of dissociative attachment, with the electron on what is lost, in eV", "methods_and_checks": ["A threshold is the least energy that an electron has to bring for the parts at rest, with no barrier or resonance calculated, and a negative one means that the step gives out energy. Single points in PySCF, in a triple-zeta basis with diffuse functions (quadruple zeta for CCSD(T)), on ωB97X-D3(BJ) structures, with a shared spin–orbit shift and, unless the value is vertical, zero-point energy. A member may never have been made. Each ion has the lowest form that any start reached. Other isomers weren't searched for, and may lie lower. Thresholds of attachment aren't checked against measurements."], "members": [{"member": "e⁻ + FeOF → FeF + O⁻ (X = F)", "note": "ωB97M-V is 0.45 eV from CCSD(T) for this value, so the main value is unsure. The quartet of FeOF lies too close to its sextet to be sure of its spin. Its own record has more doubts.", "ωB97M-V": 2.77, "PBE0-D3(BJ)": 2.9, "r²SCAN-D4": 3.41, "B2GP-PLYP-D3(BJ)": 3.04, "CCSD(T)": 3.22}, {"member": "e⁻ + FeOCl → FeCl + O⁻ (X = Cl)", "note": "The methods disagree on the spin of FeCl: the quartet is lower in ωB97M-V, by up to 0.14 eV. The relaxed FeCl is taken as the sextet in every method. ωB97M-V is 0.45 eV from CCSD(T) for this value, so the main value is unsure. Its own record has more doubts.", "ωB97M-V": 2.96, "PBE0-D3(BJ)": 3.07, "r²SCAN-D4": 3.59, "B2GP-PLYP-D3(BJ)": 3.25, "CCSD(T)": 3.41}, {"member": "e⁻ + FeOBr → FeBr + O⁻ (X = Br)", "note": "The methods disagree on the spin of FeBr: the quartet is lower in ωB97M-V, by up to 0.17 eV. The relaxed FeBr is taken as the sextet in every method. ωB97M-V is 0.45 eV from CCSD(T) for this value, so the main value is unsure.", "ωB97M-V": 2.99, "PBE0-D3(BJ)": 3.1, "r²SCAN-D4": 3.62, "B2GP-PLYP-D3(BJ)": 3.29, "CCSD(T)": 3.44}, {"member": "e⁻ + FeO(OH) → Fe(OH) + O⁻ (X = OH, hydroxo)", "note": "The methods disagree on the spin of Fe(OH): the quartet is lower in ωB97M-V, by up to 0.06 eV. The relaxed Fe(OH) is taken as the sextet in every method. ωB97M-V is 0.43 eV from CCSD(T) for this value, so the main value is unsure. Its own record has more doubts.", "ωB97M-V": 2.89, "PBE0-D3(BJ)": 3.01, "r²SCAN-D4": 3.5, "B2GP-PLYP-D3(BJ)": 3.08, "CCSD(T)": 3.32}], "agreement": {"margin": 0.05, "all methods": {"on_each_member's_sign": {"agree": 4, "disagree": 0}, "on_each_pair's_order": {"agree": 4, "disagree": 0, "too_close_to_tell": 2}}, "PBE0-D3(BJ) against ωB97M-V": {"on_each_member's_sign": {"agree": 4, "disagree": 0}, "on_each_pair's_order": {"agree": 5, "disagree": 0, "too_close_to_tell": 1}, "mean_difference": 0.117, "mean_absolute_difference_as_percent_of_the_mean_size": 4.0, "mean_absolute_difference_in_changes_between_members_as_percent_of_their_mean_size": 9.6}, "r²SCAN-D4 against ωB97M-V": {"on_each_member's_sign": {"agree": 4, "disagree": 0}, "on_each_pair's_order": {"agree": 5, "disagree": 0, "too_close_to_tell": 1}, "mean_difference": 0.627, "mean_absolute_difference_as_percent_of_the_mean_size": 21.6, "mean_absolute_difference_in_changes_between_members_as_percent_of_their_mean_size": 12.3}, "B2GP-PLYP-D3(BJ) against ωB97M-V": {"on_each_member's_sign": {"agree": 4, "disagree": 0}, "on_each_pair's_order": {"agree": 4, "disagree": 0, "too_close_to_tell": 2}, "mean_difference": 0.262, "mean_absolute_difference_as_percent_of_the_mean_size": 9.0, "mean_absolute_difference_in_changes_between_members_as_percent_of_their_mean_size": 47.9}, "CCSD(T) against ωB97M-V": {"on_each_member's_sign": {"agree": 4, "disagree": 0}, "on_each_pair's_order": {"agree": 5, "disagree": 0, "too_close_to_tell": 1}, "mean_difference": 0.445, "mean_absolute_difference_as_percent_of_the_mean_size": 15.3, "mean_absolute_difference_in_changes_between_members_as_percent_of_their_mean_size": 8.2}}}, {"quantity": "the threshold at 0 K of dissociative ionisation, in eV", "methods_and_checks": ["A threshold is the least energy that an electron has to bring for the parts at rest, with no barrier or resonance calculated, and a negative one means that the step gives out energy. Single points in PySCF, in a triple-zeta basis with diffuse functions (quadruple zeta for CCSD(T)), on ωB97X-D3(BJ) structures, with a shared spin–orbit shift and, unless the value is vertical, zero-point energy. A member may never have been made. Each ion has the lowest form that any start reached. Other isomers weren't searched for, and may lie lower. The check that follows covers only the members that are marked as within it. On 16 measured thresholds of dissociative ionisation (of halomethanes, three hydrides and three carbonyls), ωB97M-V is off by a mean of 0.25 eV (2.1%), which passes the limit of 3% that was set beforehand, as do its trends."], "members": [{"member": "e⁻ + FeOF → FeF⁺ + O + 2 e⁻ (X = F)", "note": "ωB97M-V is 0.56 eV from CCSD(T) for this value, so the main value is unsure. CCSD(T) is unsure, since its triples move it by 0.68 eV for this value. Its own record has more doubts.", "ωB97M-V": 12.31, "PBE0-D3(BJ)": 12.53, "r²SCAN-D4": 13.21, "B2GP-PLYP-D3(BJ)": 12.64, "CCSD(T)": 12.87}, {"member": "e⁻ + FeOCl → FeCl⁺ + O + 2 e⁻ (X = Cl)", "note": "ωB97M-V is 0.56 eV from CCSD(T) for this value, so the main value is unsure. CCSD(T) is unsure, since its triples move it by 0.66 eV for this value. Its own record has more doubts.", "ωB97M-V": 12.25, "PBE0-D3(BJ)": 12.41, "r²SCAN-D4": 13.06, "B2GP-PLYP-D3(BJ)": 12.61, "CCSD(T)": 12.81}, {"member": "e⁻ + FeOBr → FeBr⁺ + O + 2 e⁻ (X = Br)", "note": "ωB97M-V is 0.57 eV from CCSD(T) for this value, so the main value is unsure. CCSD(T) is unsure, since its triples move it by 0.66 eV for this value.", "ωB97M-V": 12.17, "PBE0-D3(BJ)": 12.29, "r²SCAN-D4": 12.94, "B2GP-PLYP-D3(BJ)": 12.53, "CCSD(T)": 12.73}, {"member": "e⁻ + FeO(OH) → Fe(OH)⁺ + O + 2 e⁻ (X = OH, hydroxo)", "note": "ωB97M-V is 0.56 eV from CCSD(T) for this value, so the main value is unsure. CCSD(T) is unsure, since its triples move it by 0.63 eV for this value. Its own record has more doubts.", "ωB97M-V": 11.79, "PBE0-D3(BJ)": 11.98, "r²SCAN-D4": 12.63, "B2GP-PLYP-D3(BJ)": 12.05, "CCSD(T)": 12.35}], "agreement": {"margin": 0.05, "all methods": {"on_each_member's_sign": {"agree": 4, "disagree": 0}, "on_each_pair's_order": {"agree": 5, "disagree": 0, "too_close_to_tell": 1}}, "PBE0-D3(BJ) against ωB97M-V": {"on_each_member's_sign": {"agree": 4, "disagree": 0}, "on_each_pair's_order": {"agree": 6, "disagree": 0}, "mean_difference": 0.172, "mean_absolute_difference_as_percent_of_the_mean_size": 1.4, "mean_absolute_difference_in_changes_between_members_as_percent_of_their_mean_size": 20.1}, "r²SCAN-D4 against ωB97M-V": {"on_each_member's_sign": {"agree": 4, "disagree": 0}, "on_each_pair's_order": {"agree": 6, "disagree": 0}, "mean_difference": 0.83, "mean_absolute_difference_as_percent_of_the_mean_size": 6.8, "mean_absolute_difference_in_changes_between_members_as_percent_of_their_mean_size": 25.6}, "B2GP-PLYP-D3(BJ) against ωB97M-V": {"on_each_member's_sign": {"agree": 4, "disagree": 0}, "on_each_pair's_order": {"agree": 5, "disagree": 0, "too_close_to_tell": 1}, "mean_difference": 0.328, "mean_absolute_difference_as_percent_of_the_mean_size": 2.7, "mean_absolute_difference_in_changes_between_members_as_percent_of_their_mean_size": 20.1}, "CCSD(T) against ωB97M-V": {"on_each_member's_sign": {"agree": 4, "disagree": 0}, "on_each_pair's_order": {"agree": 6, "disagree": 0}, "mean_difference": 0.56, "mean_absolute_difference_as_percent_of_the_mean_size": 4.6, "mean_absolute_difference_in_changes_between_members_as_percent_of_their_mean_size": 0.0}}}, {"quantity": "the threshold at 0 K of dissociative attachment, with the electron on what remains, in eV", "methods_and_checks": ["A threshold is the least energy that an electron has to bring for the parts at rest, with no barrier or resonance calculated, and a negative one means that the step gives out energy. Single points in PySCF, in a triple-zeta basis with diffuse functions (quadruple zeta for CCSD(T)), on ωB97X-D3(BJ) structures, with a shared spin–orbit shift and, unless the value is vertical, zero-point energy. A member may never have been made. Each ion has the lowest form that any start reached. Other isomers weren't searched for, and may lie lower. Thresholds of attachment aren't checked against measurements."], "members": [{"member": "e⁻ + FeOF → FeF⁻ + O (X = F)", "note": "ωB97M-V is 0.48 eV from CCSD(T) for this value, so the main value is unsure. The quartet of FeOF lies too close to its sextet to be sure of its spin.", "ωB97M-V": 2.7, "PBE0-D3(BJ)": 2.97, "r²SCAN-D4": 3.51, "B2GP-PLYP-D3(BJ)": 3.1, "CCSD(T)": 3.19}, {"member": "e⁻ + FeOCl → FeCl⁻ + O (X = Cl)", "note": "ωB97M-V is 0.50 eV from CCSD(T) for this value, so the main value is unsure. The quartet of FeOCl lies too close to its sextet to be sure of its spin.", "ωB97M-V": 2.67, "PBE0-D3(BJ)": 2.92, "r²SCAN-D4": 3.42, "B2GP-PLYP-D3(BJ)": 3.13, "CCSD(T)": 3.17}, {"member": "e⁻ + FeOBr → FeBr⁻ + O (X = Br)", "note": "ωB97M-V is 0.49 eV from CCSD(T) for this value, so the main value is unsure.", "ωB97M-V": 2.64, "PBE0-D3(BJ)": 2.88, "r²SCAN-D4": 3.38, "B2GP-PLYP-D3(BJ)": 3.11, "CCSD(T)": 3.13}, {"member": "e⁻ + FeO(OH) → Fe(OH)⁻ + O (X = OH, hydroxo)", "note": "ωB97M-V is 0.44 eV from CCSD(T) for this value, so the main value is unsure. The quartet of FeO(OH) lies too close to its sextet to be sure of its spin.", "ωB97M-V": 3.05, "PBE0-D3(BJ)": 3.29, "r²SCAN-D4": 3.8, "B2GP-PLYP-D3(BJ)": 3.36, "CCSD(T)": 3.5}], "agreement": {"margin": 0.05, "all methods": {"on_each_member's_sign": {"agree": 4, "disagree": 0}, "on_each_pair's_order": {"agree": 3, "disagree": 0, "too_close_to_tell": 3}}, "PBE0-D3(BJ) against ωB97M-V": {"on_each_member's_sign": {"agree": 4, "disagree": 0}, "on_each_pair's_order": {"agree": 4, "disagree": 0, "too_close_to_tell": 2}, "mean_difference": 0.25, "mean_absolute_difference_as_percent_of_the_mean_size": 9.0, "mean_absolute_difference_in_changes_between_members_as_percent_of_their_mean_size": 7.9}, "r²SCAN-D4 against ωB97M-V": {"on_each_member's_sign": {"agree": 4, "disagree": 0}, "on_each_pair's_order": {"agree": 4, "disagree": 0, "too_close_to_tell": 2}, "mean_difference": 0.762, "mean_absolute_difference_as_percent_of_the_mean_size": 27.6, "mean_absolute_difference_in_changes_between_members_as_percent_of_their_mean_size": 16.7}, "B2GP-PLYP-D3(BJ) against ωB97M-V": {"on_each_member's_sign": {"agree": 4, "disagree": 0}, "on_each_pair's_order": {"agree": 3, "disagree": 0, "too_close_to_tell": 3}, "mean_difference": 0.41, "mean_absolute_difference_as_percent_of_the_mean_size": 14.8, "mean_absolute_difference_in_changes_between_members_as_percent_of_their_mean_size": 42.9}, "CCSD(T) against ωB97M-V": {"on_each_member's_sign": {"agree": 4, "disagree": 0}, "on_each_pair's_order": {"agree": 4, "disagree": 0, "too_close_to_tell": 2}, "mean_difference": 0.482, "mean_absolute_difference_as_percent_of_the_mean_size": 17.5, "mean_absolute_difference_in_changes_between_members_as_percent_of_their_mean_size": 11.9}}}]}